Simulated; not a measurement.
{"formula": "Rb4Tc6S13", "space_group": "C2/c", "property": "electric field gradients and quadrupole couplings", "method": {"name": "r²SCAN", "program": "dft", "known_error": "In our tests on 74 crystals, 83 quadrupole couplings of various elements lay typically 10% from the measured ones, and within 25% four times in five, though small ones can be far off."}, "notes": ["The gradients are for atoms at rest. Vzz is the tensor's principal value of largest size. A coupling is the size of eQVzz/h, for the isotope's tabulated quadrupole moment Q (Stone, IAEA, INDC(NDS)-0833, 2021). A site's number counts its element's sites in the structure's order.", "The remaining notes are on the crystal's structure and ground state.", "The gap in r²SCAN is typically 20 to 30% too narrow, by our tests."], "caution": "Some of these results are doubtful; see the notes after them.", "structure": {"cell": {"a": 9.772, "b": 16.83, "c": 14.064, "beta": 99.21}, "sites": [["Rb", "8f", 0.2314, 0.0301, 0.3395], ["Rb", "8f", 0.2354, 0.359, 0.3815], ["Tc", "8f", 0.1229, 0.2217, 0.0753], ["Tc", "8f", 0.1366, 0.2112, 0.8924], ["Tc", "8f", 0.1682, 0.348, 0.9805], ["S", "4e", 0, 0.8545, 0.25], ["S", "8f", 0.0489, 0.1906, 0.3218], ["S", "8f", 0.0492, 0.28, 0.5473], ["S", "8f", 0.064, 0.484, 0.9493], ["S", "8f", 0.1003, 0.0981, 0.9899], ["S", "8f", 0.1567, 0.3488, 0.1483], ["S", "8f", 0.1871, 0.3314, 0.8147]], "relaxed_in": "r²SCAN", "starting_structure": "a calculated one from the Materials Project"}, "values": {"sites": {"Rb1": {"Vzz_1e21_V_per_m2": -5.2, "asymmetry": 0.87, "Vzz_axis": "at 20° to its shortest bond (to S)", "isotope": "87Rb", "quadrupole_coupling_size_MHz": 16.8, "highest_NQR_line_MHz": 9.41}, "Rb2": {"Vzz_1e21_V_per_m2": -3.55, "asymmetry": 0.51, "Vzz_axis": "at 45° to its shortest bond (to S)", "isotope": "87Rb", "quadrupole_coupling_size_MHz": 11.4, "highest_NQR_line_MHz": 5.96}, "Tc1": {"Vzz_1e21_V_per_m2": -3.64, "asymmetry": 0.27, "isotope": "99Tc", "quadrupole_coupling_size_MHz": 11.3, "highest_NQR_line_MHz": 1.88}, "Tc2": {"Vzz_1e21_V_per_m2": -3.69, "asymmetry": 0.78, "isotope": "99Tc", "quadrupole_coupling_size_MHz": 11.5, "highest_NQR_line_MHz": 1.82}, "Tc3": {"Vzz_1e21_V_per_m2": 1.77, "asymmetry": 0.22, "isotope": "99Tc", "quadrupole_coupling_size_MHz": 5.51, "highest_NQR_line_MHz": 0.915}, "S1": {"Vzz_1e21_V_per_m2": -11.4, "asymmetry": 0.99, "isotope": "33S", "quadrupole_coupling_size_MHz": 19.1, "highest_NQR_line_MHz": 11.0}, "S2": {"Vzz_1e21_V_per_m2": 24.0, "asymmetry": 0.68, "isotope": "33S", "quadrupole_coupling_size_MHz": 40.4, "highest_NQR_line_MHz": 21.7}, "S3": {"Vzz_1e21_V_per_m2": -1.18, "asymmetry": 0.82, "isotope": "33S", "quadrupole_coupling_size_MHz": 1.97, "highest_NQR_line_MHz": 1.09}, "S4": {"Vzz_1e21_V_per_m2": 24.6, "asymmetry": 0.62, "isotope": "33S", "quadrupole_coupling_size_MHz": 41.3, "highest_NQR_line_MHz": 21.9}, "S5": {"Vzz_1e21_V_per_m2": -0.73, "asymmetry": 0.89, "isotope": "33S", "quadrupole_coupling_size_MHz": 1.22, "highest_NQR_line_MHz": 0.685}, "S6": {"Vzz_1e21_V_per_m2": -1.09, "asymmetry": 0.44, "isotope": "33S", "quadrupole_coupling_size_MHz": 1.82, "highest_NQR_line_MHz": 0.939}, "S7": {"Vzz_1e21_V_per_m2": -1.26, "asymmetry": 0.52, "isotope": "33S", "quadrupole_coupling_size_MHz": 2.12, "highest_NQR_line_MHz": 1.11}}}, "ground_state": {"method": "r²SCAN", "program": "dft", "energy_above_hull_meV_per_atom": 0, "magnetic_order": "none"}, "notes_on_the_results": {"notes": ["Where the asymmetry is near 1, Vzz's sign and axis say little."]}, "run_times": {"this_property": ["r²SCAN single point with electric field gradients (46 atoms, 45 k-points): 54 s on 16 vCPUs (AMD EPYC)."]}}